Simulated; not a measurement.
{"formula": "FeTi2O5", "space_group": "Cmcm", "property": "surface energy and band edges", "of": {"face": "(1 0 0)", "termination": "FeTi2O5, with FeTi2O5 at 1.87 Å beneath it as cut"}, "method": {"name": "r²SCAN+U (U = 2.5 eV on Fe and 1.4 eV on Ti) on a slab", "program": "dft", "known_error": "Magnets with a gap are untested, and on ten faces of other crystals ionisation energies were on average 0.8 eV too low in r²SCAN and 0.4 eV off in HSE06, and up to 1.7 and 1.1 too low. No slab in those tests had a U."}, "notes": ["The slab was started in the crystal's magnetic order, and no other was tried at the face.", "The moments are sizes, for each element's outermost atoms, however deep those lie. Each is within a sphere whose radius is about 0.4 of its atom's shortest bond, so a change in that bond at the face changes the value by that alone.", "The cut breaks 8.0 Ti–O (1.94 Å) and 4.0 Fe–O (2.12 Å) bonds per nm², for the two new faces together.", "The slab is bare and stoichiometric. A learned potential (PET-OMat) chose its cut and starting positions, from which r²SCAN+U relaxed it, with its middle held. A reconstruction may have been missed.", "The remaining notes are on the crystal's structure and ground state.", "In our tests on oxides, the gap in r²SCAN with a U missed measured ones by 0.5 eV on average, and was about as often too wide as too narrow.", "r²SCAN+U can choose the wrong magnetic order, or give one to a crystal that really has none."], "caution": "Some of these results are doubtful; see the notes after them.", "structure": {"cell": {"a": 3.738, "b": 9.823, "c": 10.126}, "sites": [["Fe", "4c", 0, 0.1923, 0.25], ["Ti", "8f", 0, 0.1337, 0.5665], ["O", "4c", 0, 0.7934, 0.25], ["O", "8f", 0, 0.0456, 0.1117], ["O", "8f", 0, 0.3138, 0.0583]], "relaxed_in": "r²SCAN+U (U = 2.5 eV on Fe and 1.4 eV on Ti)", "starting_structure": "a calculated one from the Materials Project", "slab": {"atoms": 288, "thickness_A": 16.8, "surface_cell": {"a": 10.13, "b": 19.65, "gamma": 90.0}}}, "values": {"surface_energy_J_per_m2": 0.91, "ionisation_energy_eV": 5.29, "electron_affinity_eV": 3.84, "gap_at_face_eV": 1.46, "tensile_surface_stress_averaged_over_directions_N_per_m": 2.0, "outer_atoms_move_out_from_slab_middle_A": {"O": {"least": -0.18, "greatest": 0.5}, "Fe": -0.1, "Ti": -0.11}, "moment_within_spheres_of_topmost_atoms_μB": {"Fe": 3.35}, "their_moment_within_spheres_in_the_crystal_μB": {"Fe": 3.4}}, "ground_state": {"method": "r²SCAN+U", "program": "dft", "energy_above_hull_meV_per_atom": 2, "magnetic_order": "antiferromagnetic"}, "notes_on_the_results": {"notes": ["HSE06 wasn't run on this slab, and so gives no band edges, but it gives the crystal a gap of 1.96 eV.", "The surface stress isn't converged with thickness: a thinner slab gives 1.6 N/m.", "In the slab's middle, the orbitals that have a U started from the crystal's own filling. Near its faces they went on from a thinner slab's, which had started from that too. The free atoms were slightly shaken. Some or all of the outer Fe ions ended in another filling than the crystal's. The outer ions' other fillings weren't searched, and one may lie lower.", "Another cut of this face gives 0.92 J/m²."]}, "run_times": {"this_property": ["The learned potential PET-OMat, first guess at the structure, which DFT may not use (32 atoms): 8 s on 4 vCPUs (Intel Xeon).", "The learned potential PET-OMat, screening and relaxations of candidate slabs, 5 runs: from 12 s (at most 96 atoms) to 7.2 min (at most 200 atoms, 6 faces) on 16 vCPUs (AMD EPYC), summing to 18 min.", "r²SCAN+U relaxation in a fixed cell, 9 runs (spin-polarised): from 77 s (32 atoms, 36 k-points, 6 steps) to 25 min (192 atoms, 2 k-points, cell with vacuum, 10 steps) on 16 vCPUs (AMD EPYC), summing to 1.9 h.", "r²SCAN+U relaxation in a fixed cell, 2 runs (288 atoms, 2 k-points, spin-polarised, cell with vacuum): 9.6 min (6 steps) and 11 min (9 steps) on 32 vCPUs (AMD EPYC).", "r²SCAN+U single point, 12 runs (spin-polarised): from 12 s (32 atoms, 36 k-points) to 10 min (96 atoms, 12 k-points, cell with vacuum) on 16 vCPUs (AMD EPYC), summing to 36 min.", "r²SCAN+U single point, 3 runs (spin-polarised, cell with vacuum): from 6.8 min (192 atoms, 8 k-points) to 16 min (288 atoms, 4 k-points) on 32 vCPUs (AMD EPYC), summing to 32 min.", "r²SCAN+U single point with band energies, 3 runs (spin-polarised, cell with vacuum): from 13 min (192 atoms, 8 k-points, bands at 17 k-points) to 29 min (288 atoms, 4 k-points, bands at 10 k-points) on 32 vCPUs (AMD EPYC), summing to 63 min.", "r²SCAN+U single point with band energies, 2 runs (spin-polarised): 8 s (32 atoms, 24 k-points, bands at 1 k-point) and 5.3 min (96 atoms, 12 k-points, bands at 29 k-points, cell with vacuum) on 16 vCPUs (AMD EPYC).", "HSE06 single point with band energies (32 atoms, 24 k-points, bands at 1 k-point, spin-polarised): 63 s on 16 vCPUs (AMD EPYC).", "HSE06 single point, with its SCF unconverged (128 atoms, 3 k-points, spin-polarised, cell with vacuum): 87 min on 32 vCPUs (Intel Xeon).", "HSE06 single point, with its SCF unconverged (64 atoms, 6 k-points, spin-polarised, cell with vacuum): 16 min on 16 vCPUs (AMD EPYC).", "HSE06 single point, out of memory (128 atoms, 3 k-points, spin-polarised, cell with vacuum): 21 s on 16 vCPUs (AMD EPYC).", "HSE06 single point (64 atoms, 6 k-points, spin-polarised, cell with vacuum): 17 h on 16 vCPUs (AMD EPYC).", "Together these used 433 vCPU-hours.", "These runs were for 4 cuts of its faces together."]}}